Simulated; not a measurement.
{"formula": "NaBiWO4(SO4)", "space_group": "I-4", "property": "refractive index and optical absorption", "method": {"name": "r²SCAN by independent particles, moved to HSE06's gap, without excitons, local fields, phonons or spin–orbit coupling", "program": "dft", "known_error": "In our tests on 54 crystals with direct gaps over 1.2 eV, it missed the refractive index measured below the gap by 3% on average, while Abbe numbers were about a quarter too high, and absorption near the edge was often only half the measured."}, "notes": ["The onsets share the error of HSE06's gap. In our tests on 35 oxides of early transition metals to which it gave over 4 eV, HSE06's gap was always wider than the measured one, mostly an edge of absorption, by 1.0 eV on average.", "Coordinates of k are in the reciprocal axes of the conventional cell.", "The remaining notes are on the crystal's structure and ground state.", "With spin–orbit coupling a gap in r²SCAN is usually too narrow, so it needn't be nearer the real one than the gap without."], "caution": "Some of these results are doubtful; see the notes after them.", "structure": {"cell": {"a": 5.109, "c": 11.637}, "sites": [["Na", "2a", 0, 0, 0], ["Bi", "2c", 0, 0.5, 0.25], ["W", "2b", 0, 0, 0.5], ["S", "2d", 0, 0.5, 0.75], ["O", "8g", 0.1296, 0.2624, 0.4165], ["O", "8g", 0.133, 0.7001, 0.8224]], "relaxed_in": "r²SCAN", "starting_structure": "a calculated one from the Open Quantum Materials Database"}, "values": {"refractive_index_at_long_wavelengths": 1.99, "electronic_permittivity": 3.97, "refractive_index_at_589_nm": 2.04, "birefringence_at_long_wavelengths": 0.003, "birefringence_at_589_nm": 0.0, "abbe_number": 31, "onset_of_direct_absorption_at_1_per_μm_eV": 5.23, "onset_above_band_gap_eV": 0.02, "onset_of_direct_absorption_at_10_per_μm_eV": 5.3, "direct_absorption_at_589_nm_per_μm": 0, "efficiency_of_an_ideal_solar_cell_0.5_μm_thick_by_direct_absorption_percent": 0.0}, "ground_state": {"method": "r²SCAN", "program": "dft", "energy_above_hull_meV_per_atom": 20, "magnetic_order": "none"}, "notes_on_the_results": {"notes": ["Every transition is moved up by 0.90 eV, which makes the least direct gap 5.23 eV, as in HSE06. That is also its band gap, to within 0.02 eV.", "The transition across r²SCAN's least direct gap, at the zone-boundary point k = (0.5, 0, 0.5), is allowed: its Kane energy 2|p|²/m is 1.04 eV, as a mean over polarisations (1.4 across c and 0.29 along c).", "The polarisations' onsets lie close together: their spread, from where one reaches 1 per μm to where all do, is 0.02 eV.", "Up to 12 eV, the mean ε₂, smoothed by 0.1 eV, has peaks of 5.5 at 6.5 eV, 3.7 at 7.5 eV, 5.3 at 8.5 eV and 4.6 at 9.3 eV.", "Spin–orbit coupling, which is left out, narrows the least direct gap by 0.94 eV, and may move the onsets by as much.", "The remaining notes are on the crystal's structure and ground state.", "Without spin–orbit coupling, a wide gap in r²SCAN of an oxide of Bi is typically within about 10% of the measured edge of absorption."]}, "run_times": {"this_property": ["HSE06 single point with band energies (12 atoms, 32 k-points, bands at 3 k-points): 19 s on 16 vCPUs (Intel Xeon).", "r²SCAN single point with independent-particle optics (12 atoms, 128 k-points, 86 bands, k·p interpolation between the k-points): 56 s on 4 vCPUs (Intel Xeon).", "r²SCAN single point with independent-particle optics (12 atoms, 128 k-points, 1 k-point for the optics, 26 empty bands): 25 s on 4 vCPUs (Intel Xeon).", "Together these used 10 vCPU-minutes."]}}